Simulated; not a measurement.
{"formula": "Li2UO4", "space_group": "Pnma", "property": "Raman spectrum", "method": {"name": "harmonic modes at Γ, from force constants, Born charges and Raman tensors by perturbation theory in r²SCAN, with Placzek's formula for a powder's areas at 532 nm and 300 K, off resonance", "program": "The DFT code, with our own scripts for the modes, their symmetries and their areas", "known_error": "In our tests on 40 insulators, half of 110 measured Raman lines were met within 1.4%, and nine in ten within 7%; the line of largest area was the one that is measured strongest in 8 of 10 crystals (whose spectra we took from memory), and no efficiency was set against a measured one."}, "notes": ["Strongest means of largest area. Widths aren't calculated, and a narrow line may stand taller.", "Only a few kinds of bond are examined in naming a mode's motion, so it may also stretch others.", "The vibrations are calculated without spin–orbit coupling, which can shift them with such heavy atoms.", "The remaining notes are on the crystal's structure and ground state.", "Where empty 5f levels set the gap, that in r²SCAN can be far narrower than a hybrid functional's, and we haven't tested it against measurement.", "With spin–orbit coupling a gap in r²SCAN is usually too narrow, so it needn't be nearer the real one than the gap without."], "caution": "Some of these results are doubtful; see the notes after them.", "structure": {"cell": {"a": 10.513, "b": 6.061, "c": 5.11}, "sites": [["Li", "4a", 0, 0, 0], ["Li", "4c", 0.0746, 0.25, 0.4566], ["U", "4c", 0.262, 0.25, 0.0114], ["O", "4c", 0.1033, 0.25, 0.8212], ["O", "4c", 0.413, 0.25, 0.2201], ["O", "8d", 0.1636, 0.0142, 0.2653]], "relaxed_in": "r²SCAN", "starting_structure": "a measured one from the Crystallography Open Database"}, "values": {"lines_allowed_by_symmetry": 36, "strongest_line_cm-1": 701, "strongest_line_percent_of_area": 52, "strongest_line_efficiency_1e-9_per_cm_per_sr": 670, "total_efficiency_1e-9_per_cm_per_sr": 1300, "lines": [{"frequency_cm-1": 47, "symmetry": "Ag", "area_percent_of_strongest": null, "kinetic_energy_and_motion": "U 83%, O 16%"}, {"frequency_cm-1": 53, "symmetry": "B3g", "area_percent_of_strongest": 2, "kinetic_energy_and_motion": "U 84%, O 15%"}, {"frequency_cm-1": 110, "symmetry": "B2g", "area_percent_of_strongest": "<1", "kinetic_energy_and_motion": "U 84%, O 16%"}, {"frequency_cm-1": 113, "symmetry": "Ag", "area_percent_of_strongest": 1, "kinetic_energy_and_motion": "U 86%"}, {"frequency_cm-1": 137, "symmetry": "B1g", "area_percent_of_strongest": "<1", "kinetic_energy_and_motion": "O 81%"}, {"frequency_cm-1": 141, "symmetry": "B2g", "area_percent_of_strongest": "<1", "kinetic_energy_and_motion": "U 81%, O 16%"}, {"frequency_cm-1": 162, "symmetry": "B1g", "area_percent_of_strongest": 3, "kinetic_energy_and_motion": "U 71%, O 29%"}, {"frequency_cm-1": 187, "symmetry": "B1g", "area_percent_of_strongest": 9, "kinetic_energy_and_motion": "O 89%"}, {"frequency_cm-1": 203, "symmetry": "B3g", "area_percent_of_strongest": "<1", "kinetic_energy_and_motion": "O 92%"}, {"frequency_cm-1": 206, "symmetry": "Ag", "area_percent_of_strongest": 1, "kinetic_energy_and_motion": "O 92%"}, {"frequency_cm-1": 229, "symmetry": "B3g", "area_percent_of_strongest": 2, "kinetic_energy_and_motion": "O 94%"}, {"frequency_cm-1": 244, "symmetry": "B2g", "area_percent_of_strongest": "<1", "kinetic_energy_and_motion": "O 92%"}, {"frequency_cm-1": 271, "symmetry": "B3g", "area_percent_of_strongest": "<1", "kinetic_energy_and_motion": "O 81%"}, {"frequency_cm-1": 271, "symmetry": "B2g", "area_percent_of_strongest": "<1", "kinetic_energy_and_motion": "O 87%"}, {"frequency_cm-1": 276, "symmetry": "Ag", "area_percent_of_strongest": 5, "kinetic_energy_and_motion": "O 83%"}, {"frequency_cm-1": 284, "symmetry": "B1g", "area_percent_of_strongest": 15, "kinetic_energy_and_motion": "O 89%; stretches U–O"}, {"frequency_cm-1": 320, "symmetry": "B1g", "area_percent_of_strongest": 12, "kinetic_energy_and_motion": "O 98%"}, {"frequency_cm-1": 349, "symmetry": "Ag", "area_percent_of_strongest": 2, "kinetic_energy_and_motion": "O 92%"}, {"frequency_cm-1": 362, "symmetry": "B3g", "area_percent_of_strongest": 7, "kinetic_energy_and_motion": "O 59%, Li 40%; stretches Li–O"}, {"frequency_cm-1": 364, "symmetry": "Ag", "area_percent_of_strongest": 4, "kinetic_energy_and_motion": "O 95%"}, {"frequency_cm-1": 383, "symmetry": "B2g", "area_percent_of_strongest": "<1", "kinetic_energy_and_motion": "O 89%"}, {"frequency_cm-1": 385, "symmetry": "B1g", "area_percent_of_strongest": 3, "kinetic_energy_and_motion": "O 70%, Li 27%; stretches Li–O"}, {"frequency_cm-1": 400, "symmetry": "B2g", "area_percent_of_strongest": "<1", "kinetic_energy_and_motion": "O 82%"}, {"frequency_cm-1": 427, "symmetry": "B3g", "area_percent_of_strongest": 1, "kinetic_energy_and_motion": "O 78%, Li 22%"}, {"frequency_cm-1": 431, "symmetry": "B1g", "area_percent_of_strongest": "<1", "kinetic_energy_and_motion": "Li 46%, O 44%"}, {"frequency_cm-1": 432, "symmetry": "B3g", "area_percent_of_strongest": 4, "kinetic_energy_and_motion": "O 80%, Li 18%; stretches U–O"}, {"frequency_cm-1": 459, "symmetry": "B2g", "area_percent_of_strongest": "<1", "kinetic_energy_and_motion": "O 83%, Li 16%; stretches U–O"}, {"frequency_cm-1": 466, "symmetry": "Ag", "area_percent_of_strongest": 2, "kinetic_energy_and_motion": "O 96%; stretches U–O"}, {"frequency_cm-1": 472, "symmetry": "Ag", "area_percent_of_strongest": 8, "kinetic_energy_and_motion": "Li 87%; stretches Li–O"}, {"frequency_cm-1": 477, "symmetry": "B2g", "area_percent_of_strongest": "<1", "kinetic_energy_and_motion": "Li 68%, O 32%; stretches Li–O"}, {"frequency_cm-1": 540, "symmetry": "Ag", "area_percent_of_strongest": "<1", "kinetic_energy_and_motion": "Li 85%; stretches Li–O"}, {"frequency_cm-1": 543, "symmetry": "B2g", "area_percent_of_strongest": "<1", "kinetic_energy_and_motion": "Li 85%, O 15%; stretches Li–O"}, {"frequency_cm-1": 658, "symmetry": "Ag", "area_percent_of_strongest": 4, "kinetic_energy_and_motion": "O 89%; stretches U–O"}, {"frequency_cm-1": 701, "symmetry": "Ag", "area_percent_of_strongest": 100, "kinetic_energy_and_motion": "O 99%; stretches U–O"}, {"frequency_cm-1": 761, "symmetry": "B2g", "area_percent_of_strongest": "<1", "kinetic_energy_and_motion": "O 99%; stretches U–O"}, {"frequency_cm-1": 780, "symmetry": "B2g", "area_percent_of_strongest": "<1", "kinetic_energy_and_motion": "O 87%; stretches U–O"}], "optical_modes_by_where_symmetry_allows_them": {"Raman": "11Ag + 7B1g + 11B2g + 7B3g", "infrared": "13B1u + 9B2u + 13B3u", "neither Raman nor infrared": "10Au"}, "mean_electronic_permittivity": 4.25}, "ground_state": {"method": "r²SCAN", "program": "dft", "energy_above_hull_meV_per_atom": 0, "magnetic_order": "none"}, "notes_on_the_results": {"notes": ["Its lines under 50 cm⁻¹ aren't counted among the strongest, in the shares or in the efficiencies. They lie close to the laser's own line, and their areas go nearly as the inverse square of an unsure frequency. As calculated, and in percent of the strongest line above 50 cm⁻¹, the area is 3 at 47 cm⁻¹.", "In the vibration at 701 cm⁻¹, with the largest move of an atom taken as 0.1 Å, the first-order changes of length include +0.02 to +0.05 Å for Li–O (1.89 to 2.19 Å long, and changing most at 1.89) and −0.10 to −0.01 Å for U–O (1.91 to 2.19 Å long, and changing most at 1.91).", "For the three strongest lines above 50 cm⁻¹, the sites with at least 15% of the kinetic energy are: O2 (63%) and O1 (29%) in the Ag line at 701 cm⁻¹; O3 (54%) and O2 (27%) in the B1g line at 284 cm⁻¹; O3 (50%) and O1 (47%) in the B1g line at 320 cm⁻¹. An element's sites are numbered in the structure's order.", "With a least direct gap of only 2.38 eV in r²SCAN, the Raman strengths are rough, and in our test a gap of 1.2 eV gave ZnO the wrong strongest line. They grow fast as a gap narrows, so any error in the gap shows in them, and a laser of 2.33 eV that is near the real gap, or above it, gives other strengths, by resonance.", "A compound of uranium(VI) may be coloured, and near resonance with the laser, even where its calculated gap is wide. In our own test HSE06 gave Cs₂UO₂Cl₄, in space group C2/m, a gap of 4.2 eV, whereas that crystal starts to absorb at 2.5 eV (as quoted by Oher et al., arXiv:1912.05408).", "A separate calculation of its harmonic spectrum, by frozen waves, found no imaginary mode at its own wavevectors."]}, "run_times": {"this_property": ["r²SCAN DFPT Γ-point phonons, permittivity and Born charges with their ground state (28 atoms, 48 k-points, 192-point k-mesh for the field's response in a reduced basis): 7.0 min on 16 vCPUs (AMD EPYC).", "r²SCAN DFPT Raman tensors and χ⁽²⁾ with their ground state (28 atoms, 60 k-points, 96-point k-mesh for the field's response in a reduced basis): 22 min on 16 vCPUs (Intel Xeon).", "Together these used 7.7 vCPU-hours."]}}